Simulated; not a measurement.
{"formula": "C5H5BrN2", "space_group": "P2_1/c", "property": "effective masses", "method": {"name": "r²SCAN+rVV10 without spin–orbit coupling or phonons, as the bare bands' conductivity masses, averaged over each edge's carriers at 300 K", "program": "The DFT code and BoltzTraP2 26.3.1"}, "notes": ["A carrier's mass is the harmonic mean over directions.", "The distance to the next band is the least at one k-point, among the states within 0.1 eV of the edge.", "A density-of-states mass gives the effective density of states at 300 K, and can lie under the conductivity mass where a band isn't parabolic.", "Values are capped at 50 mₑ. A heavier mass is only rough, and the interpolation's noise can make it far too light.", "Coordinates of k are in the reciprocal axes of the conventional cell.", "The remaining notes are on the crystal's structure and ground state.", "In a crystal of molecules, the gap in r²SCAN+rVV10 was typically 35 to 45% narrower than by G₀W₀ in our tests."], "caution": "Some of these results are doubtful; see the notes after them.", "values": {"electron_mass_mₑ": 8.9, "electron_masses_by_direction_mₑ": {"along b": 3.5, "at 8° from a": 23, "at 8° from the normal to the ab plane": "over 50"}, "electron_density_of_states_mass_mₑ": 9.1, "effective_density_of_conduction_states_at_300_K_per_cm3": 6.9e+20, "conduction_bottom_at": "zone-boundary point k = (0, 0.5, 0)", "distance_to_the_next_conduction_band_eV": 0.0, "hole_mass_mₑ": 24, "hole_masses_by_direction_mₑ": {"along b": 16, "along c": 22, "normal to the bc plane": "over 50"}, "hole_density_of_states_mass_mₑ": 15, "effective_density_of_valence_states_at_300_K_per_cm3": 1.5e+21, "valence_top_at": "near k = (0, 0.29, 0)", "distance_to_the_next_valence_band_eV": 0.0}, "structure": {"cell": {"a": 12.07, "b": 3.884, "c": 12.743, "beta": 109.43}, "sites": [["C", "4e", 0.1392, 0.1868, 0.3363], ["C", "4e", 0.1813, 0.5746, 0.0086], ["C", "4e", 0.2514, 0.1366, 0.3328], ["C", "4e", 0.297, 0.6371, 0.0095], ["C", "4e", 0.3317, 0.5357, 0.9219], ["H", "4e", 0.0566, 0.6405, 0.0842], ["H", "4e", 0.0733, 0.1828, 0.7682], ["H", "4e", 0.1943, 0.6856, 0.6544], ["H", "4e", 0.2766, 0.235, 0.2645], ["H", "4e", 0.4201, 0.5873, 0.9226], ["N", "4e", 0.1042, 0.0832, 0.4201], ["N", "4e", 0.1444, 0.6578, 0.0942], ["Br", "4e", 0.4071, 0.6493, 0.6359]], "relaxed_in": "r²SCAN+rVV10", "starting_structure": "a measured one from the Crystallography Open Database"}, "ground_state": {"method": "r²SCAN+rVV10", "program": "dft", "energy_above_hull_meV_per_atom": 279, "magnetic_order": "none"}, "notes_on_the_results": {"notes": ["Electrons, whose edge lies at the zone-boundary point k = (0, 0.5, 0): 3.51 mₑ along b, 23.3 at 8° from a and 120 at 8° from the normal to the ab plane, with a harmonic mean of 8.92. Their density-of-states mass, with all bands and valleys, is 9.07 mₑ. Two bands meet at the edge, to within 5 meV.", "Holes, whose edge lies at a point near k = (0, 0.29, 0): 16.4 mₑ along b, 22.1 along c and 55 normal to the bc plane, with a harmonic mean of 24.1. Their density-of-states mass, with all bands and valleys, is 15.3 mₑ. At the edge's own wavevector, the next band lies 0.05 eV lower. Among the states within 0.1 eV of the edge, that vertical distance falls to zero.", "A check of the slopes at some points suggests that the interpolation makes the holes about 8% too heavy.", "The remaining notes are on the crystal's structure and ground state.", "Learned potentials relaxed some other structures of this formula and put them higher, and DFT didn't calculate them, so one may still be lower."], "on_the_method": {"known_error": "We have no test on crystals of molecules or on bands as narrow as its electrons' and holes', whose masses depend strongly on the functional, and whose real carriers often hop as small polarons."}}, "run_times": {"this_property": ["r²SCAN+rVV10 single point with band energies, 4 runs (52 atoms, 18 k-points): from 11 s (bands at 32 k-points) to 52 s (bands at 320 k-points) on 16 vCPUs (AMD EPYC), summing to 2.2 min.", "BoltzTraP2, band interpolation and Boltzmann transport (52 atoms, 8 bands, 177 irreducible k-points): 4 s on 4 vCPUs (Intel Xeon).", "Together these used 35 vCPU-minutes."]}}